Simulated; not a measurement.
{"formula": "C20H10F2N2O2", "space_group": "P-1", "property": "point defect", "of": {"defect": "Cl on F's site"}, "method": {"name": "HSE06 supercell at one k-point, with the atoms held where r²SCAN+rVV10 left them after a search in PBEsol, and corrected for its size", "program": "VASP 6.6.1, with our DFT code for the band gap and the permittivities, and pydefect 0.10.1 for the correction"}, "notes": ["Charges from +2 to −2 were calculated, in a supercell of 108 atoms whose images lie 9.4 Å apart. There, at one mean-value k-point, away from Γ, VASP relaxed 14 defect structures with PBEsol, and then, with r²SCAN+rVV10, the best at each charge that the defect held. A relaxation stops, often at its first step in the second functional, once it is predicted to gain under 4 meV more in the first or 8 meV in the second, and that gain is counted. One that runs out of steps may have up to 50 meV left. The size correction (after Kumagai and Oba) uses a static permittivity of 2.7 to 4.6 by axis.", "VASP then ran HSE06 on one of the defect's structures and on the perfect cell, with the atoms held. Those are the states that were stable in r²SCAN or might become so, and the hybrid hasn't tested any other charge. The valence-band top is the perfect cell's highest level, moved by r²SCAN's step from its k-point to the true top, and the gap of 3.8 eV is HSE06's by our DFT code.", "An electron that might trap itself beside it wasn't sought. Only the nearest neighbours are listed, so longer bonds may be left out.", "The remaining notes are on the crystal's structure and ground state.", "In a crystal of molecules, the gap in r²SCAN+rVV10 was typically 35 to 45% narrower than by G₀W₀ in our tests."], "caution": "Some of these results are doubtful; see the notes after them.", "values": {"host_band_gap_eV": 3.75, "stable_charges": [0], "transition_levels": []}, "structure": {"cell": {"a": 6.849, "b": 7.443, "c": 8.296, "alpha": 108.5, "beta": 93.32, "gamma": 111.17}, "sites": [["C", "2i", 0.0596, 0.1546, 0.4293], ["C", "2i", 0.1539, 0.9564, 0.5742], ["C", "2i", 0.2147, 0.1098, 0.5039], ["C", "2i", 0.2203, 0.8485, 0.0526], ["C", "2i", 0.2322, 0.9234, 0.9203], ["C", "2i", 0.2595, 0.5975, 0.1671], ["C", "2i", 0.262, 0.6718, 0.029], ["C", "2i", 0.2844, 0.8288, 0.7645], ["C", "2i", 0.3116, 0.5728, 0.873], ["C", "2i", 0.3233, 0.6523, 0.7423], ["H", "2i", 0.106, 0.2756, 0.3756], ["H", "2i", 0.1834, 0.9278, 0.1728], ["H", "2i", 0.3405, 0.4346, 0.8548], ["H", "2i", 0.3829, 0.1936, 0.5095], ["H", "2i", 0.3623, 0.5795, 0.6207], ["O", "2i", 0.316, 0.9148, 0.6409], ["N", "2i", 0.263, 0.5391, 0.2805], ["F", "2i", 0.2003, 0.0967, 0.9431]], "relaxed_in": "r²SCAN+rVV10", "starting_structure": "a measured one from the Crystallography Open Database"}, "ground_state": {"method": "r²SCAN+rVV10", "program": "our DFT code", "energy_above_hull_meV_per_atom": 369, "magnetic_order": "none"}, "notes_on_the_results": {"notes": ["The defect is neutral at every Fermi level, with no level found in the gap. No positive state was found to be stable in the gap. No negative state was found to be stable in the gap.", "Counting from the valence-band top, the study from r²SCAN+rVV10's energies, in the same gap, has no level in the gap.", "At a charge of 0, it has 1 C at 1.71 Å, where F had 1 C at 1.34 Å, and lies 0.3 Å off the site.", "HSE06 often makes so wide a gap too narrow, by a few tenths of an eV or, in the widest, by over 2 eV, so levels may lie further from one edge or both than is given, and one just inside the true gap may be missed.", "The remaining notes are on the crystal's structure and ground state.", "Its volume ends 7% smaller than in the measured structure from which it began. The calculation leaves out thermal and zero-point expansion."], "on_the_method": {"known_error": "This sort of defect wasn't checked systematically, but donors' levels deeper than 0.1 eV were 0.3 eV from measured ones on average, and anion vacancies' 0.5 eV."}}, "run_times": {"this_property": ["Our DFT code, r²SCAN single point, 2 runs (36 atoms): 6 s (36 k-points) and 13 s (120 k-points) on 16 vCPUs (AMD EPYC).", "Our DFT code, r²SCAN single point with band energies, 4 runs (36 atoms): from 9 s (60 k-points, bands at 4 k-points) to 16 s (36 k-points, bands at 106 k-points) on 16 vCPUs, summing to 53 s.", "Our DFT code, HSE06 single point with band energies (36 atoms, 36 k-points, bands at 7 k-points): 2.0 min on 32 vCPUs (Intel Xeon).", "Our DFT code, r²SCAN DFPT Γ-point phonons, permittivity and Born charges with their ground state (36 atoms, 36 k-points, further k-points of its own for the field's response): 62 s on 16 vCPUs (Intel Xeon).", "pydefect, finite-size charge corrections, 11 runs: 2 to 3 s each on 4 vCPUs (AMD EPYC), summing to 23 s.", "Its runs, timed or not, include those on the perfect crystal, and the semilocal search for the defect's structures."]}}